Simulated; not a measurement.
{"formula": "NbOI2", "space_group": "C2", "property": "large polarons", "method": {"name": "r²SCAN+rVV10, by Fröhlich's model and Feynman's solution of it, from the band masses, the Born charges and the vibrations at Γ, with the response to a field in r²SCAN", "program": "dft", "known_error": "In our tests on six simple semiconductors and halides, the electrons' coupling lay within 20% of the value that follows from measurements in five (listed by Devreese, arXiv:cond-mat/0004497) and was half of it in CuCl (whose measured phonon we took from memory), and holes, edges of d or f bands and compounds of Pb, Bi or Po weren't tested."}, "notes": ["Spin–orbit coupling is left out. Where an edge is made of the levels of I, other than s levels, it can change that carrier's mass severalfold, and the other values change with the mass.", "Masses are in electron masses, at the polar phonons' energy from each band edge, and α is the Fröhlich coupling. The model leaves out short-range forces, which can trap a carrier whatever its α.", "Here k is in the reciprocal vectors of the cell that is given."], "caution": "Some of these results are doubtful; see the notes after them.", "structure": {"cell": {"a": 15.341, "b": 3.898, "c": 7.527, "beta": 105.36}, "sites": [["Nb", "4c", 0.0005, 0, 0.2924], ["O", "4c", 0.0008, 0.4703, 0.2877], ["I", "4c", 0.1275, 0.9622, 0.0677], ["I", "4c", 0.1546, 0.9665, 0.5856]], "relaxed_in": "r²SCAN+rVV10", "starting_structure": "a calculated one from the Materials Project"}, "values": {"electron_frohlich_coupling": null, "electron_polaron_binding_meV": null, "electron_polaron_mass_m_e": null, "hole_frohlich_coupling": 2.27, "hole_polaron_binding_meV": 121, "hole_polaron_mass_m_e": 4.3, "mean_longitudinal_polar_phonon_meV": 47}, "ground_state": {"method": "r²SCAN+rVV10", "program": "dft", "energy_above_hull_meV_per_atom": 0, "magnetic_order": "none"}, "notes_on_the_results": {"notes": ["ε∞ is 6.85 and ε₀ is 13.7, and 1/ε∞ − 1/ε₀, as a mean over directions, is 0.0680. The longitudinal polar modes that screen most lie between 13 and 88 meV. One mean stands for them only roughly.", "Electrons, at the zone-boundary point k = (1, 0, −0.5): the conductivity mass is 1.0, and α uses ⟨√m⟩² = 1.2. Summed over the polar modes, α is 1.28, and with a mean phonon of 46 meV the length √(ħ/2mω) is 8.3 Å. The polaron is bound by 59.6 meV, and its mass is 1.4. With the band's anisotropy, the coupling is taken to add to the polaron's mass as α = 1.69 would in a round band. By direction and band, the masses run from about 0.61 to 4.8 or more, so one mass stands for them only roughly. None of these numbers for the electrons counts as a value, since in r²SCAN+rVV10 another valley at a point near k = (0.46, 0, 0), or a flat stretch of the band, lies within 0.05 eV of their edge, and the model leaves that out.", "Holes, at the zone-boundary point k = (1, 0, 0): the conductivity mass is 2.3, and α uses ⟨√m⟩² = 3.0. Summed over the polar modes, α is 2.27, and with a mean phonon of 52 meV the length √(ħ/2mω) is 4.9 Å. The polaron is bound by 121 meV, and its mass is 4.3. With the band's anisotropy, the coupling is taken to add to the polaron's mass as α = 3.05 would in a round band. By direction and band, the masses run from about 1.0 to 27 or more, so one mass stands for them only roughly. So heavy a carrier, with so short a length, may really be a small polaron, which this model doesn't describe.", "With so narrow a calculated gap, ε∞ and a light band's mass can be far off, and the polarons' values with them.", "The remaining notes are on the crystal's structure and ground state.", "At its size, the gap in r²SCAN+rVV10 is typically 20 to 40% too narrow, by our tests, and can be under half the real one."]}, "run_times": {"this_property": ["r²SCAN+rVV10 finite-difference Γ-point phonons with their ground state (8 atoms, 96 k-points): 1.7 min on 16 vCPUs (AMD EPYC).", "r²SCAN DFPT permittivity and Born charges with their ground state (8 atoms, 96 k-points, further k-points of its own for the field's response): 34 s on 16 vCPUs (AMD EPYC).", "r²SCAN+rVV10 single point with band energies, 2 runs (8 atoms, 48 k-points, bands at 105 k-points): 11 to 12 s each on 16 vCPUs (AMD EPYC).", "r²SCAN+rVV10 single point with band energies, 3 runs (8 atoms, 48 k-points): from 9 s (bands at 1 k-point) to 14 s (bands at 30 k-points) on 4 vCPUs (AMD EPYC), summing to 34 s.", "Together these used 45 vCPU-minutes."]}}